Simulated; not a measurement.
{"formula": "Sr2DyNbO6", "space_group": "P2_1/c", "property": "point defect", "of": {"defect": "V on Nb's site"}, "method": {"name": "r²SCAN supercell at one k-point, searched from several starting structures in PBEsol, relaxed in VASP, given its energies by single points in our DFT code, corrected for its size, and set against HSE06's band edges", "program": "VASP 6.6.1 for the supercells' structures, with our DFT code for their energies, our DFT code for the band edges and the permittivity, and pydefect 0.10.1 for the correction", "known_error": "Twenty-nine levels of Ti to Cu, nearly all in tetrahedral semiconductors, were 0.2 eV from measured ones on average, but both in gaps of over 3.5 eV were 0.8 too high; formation energies were 0.5 eV off for Schottky and Frenkel pairs, nearly all in halides, and a like calculation of neutral oxygen vacancies was 0.8 eV off. All those tests but the oxygen vacancies' had VASP's energies for the supercells, and not our DFT code's. The cells weren't relaxed again in our DFT code, which would usually change the energies only slightly. A capture's relaxation and emission peak are more sensitive to that."}, "notes": ["Charges from +4 to −4 were calculated, in a supercell of 80 atoms whose images lie 11.6 Å apart. There, at one mean-value k-point, away from Γ, VASP relaxed 42 defect structures with PBEsol, and then, with r²SCAN, the best at each charge that the defect held. A relaxation stops, often at its first step in the second functional, once it is predicted to gain under 4 meV more in the first or 8 meV in the second, and that gain is counted. One that runs out of steps may have up to 50 meV left. The size correction (after Kumagai and Oba) uses a static permittivity of 29 to 35 by axis.", "Aligned by the mean electrostatic potential, HSE06's valence-band top lies 0.75 eV below r²SCAN's, and its conduction-band bottom 0.32 eV above r²SCAN's, whose gap is 3.80 eV with the supercell's settings. The 4f electrons of Dy are held in the core, so any band edge, level or trapping that they would bring is left out. Unless it is said below, a deep level stays put while those edges move, so its depth changes by that edge's shift.", "Where V has a partly filled d or f shell, its levels are less sure, since r²SCAN misplaces such a shell.", "The remaining notes are on the crystal's structure and ground state.", "Dy is calculated as trivalent, with its 4f electrons held in the core, so their moment and levels are left out. Its PAW file is pslibrary's, regenerated with an added f projector that was set by agreement with VASP.", "The gap in r²SCAN is usually too narrow, but the 4f levels that are left out, above all Pr's and Tb's, can really lie inside a wide gap, and make the real one narrower still."], "caution": "Some of these results are doubtful; see the notes after them.", "structure": {"cell": {"a": 5.806, "b": 5.887, "c": 10.067, "beta": 125.01}, "sites": [["Sr", "4e", 0.2583, 0.0375, 0.7496], ["Dy", "2a", 0, 0, 0], ["Nb", "2d", 0.5, 0, 0.5], ["O", "4e", 0.1837, 0.0243, 0.2654], ["O", "4e", 0.2676, 0.6968, 0.0416], ["O", "4e", 0.351, 0.2253, 0.0453]], "relaxed_in": "r²SCAN", "starting_structure": "a calculated one from the Open Quantum Materials Database"}, "values": {"host_band_gap_eV": 4.87, "stable_charges": [2, 0, -1, -2], "further_charges_may_be_stable": true, "transition_levels": [{"charges": "+2/0", "above_valence_band_eV": 1.07, "below_conduction_band_eV": 3.8}, {"charges": "0/-1", "above_valence_band_eV": 3.21, "below_conduction_band_eV": 1.66}, {"charges": "-1/-2", "above_valence_band_eV": 3.99, "below_conduction_band_eV": 0.88}], "formation_energy_with_fermi_level_at_valence_band_top_eV": {"+2": null, "+1": 0.31, "0": 1.3, "-1": 4.51, "-2": 8.51}, "formation_energy_with_fermi_level_in_mid_gap_eV": 1.3, "growth_for_these_energies": {"favours_the_defect": "most", "chemical_potentials_from_elements_at_0_K_eV": {"V": -8.64, "Nb": -9.5}, "in_equilibrium_with": ["solid SrDy₂O₄ from the Materials Project", "solid Sr₃V₂O₈ from the Materials Project"]}, "unpaired_electrons": {"+2": null, "0": 0, "-1": 1, "-2": 2}, "capture_of_a_carrier": {"charge_before": -1, "captures": "hole", "zero_phonon_line_eV": 3.21, "relaxation_energy_eV": 0.82, "mean_phonon_energy_meV": 77, "huang_rhys_factor": 10.7, "classical_barrier_to_nonradiative_capture_eV": 1.73, "emission_peak_if_radiative_eV": 2.39, "emission_width_at_300_K_eV": 0.62}}, "ground_state": {"method": "r²SCAN", "program": "our DFT code", "energy_above_hull_meV_per_atom": 0, "magnetic_order_without_4f_moments": "none"}, "notes_on_the_results": {"notes": ["The formation energies and levels are from single points in our DFT code with r²SCAN, at the same k-point, on the structures that VASP relaxed: the perfect cell's and the defect's at charges of +2, +1, 0, −1 and −2. The elements' energies are our DFT code's too, as the chemical potentials are. The structures, the spins, the orbitals that decide which states count and the relaxation that follows a capture are VASP's. So are r²SCAN's own gap and band edges above, and the energy by which the perfect crystal traps a carrier, which therefore compares only roughly with the energies here. Any other structure's energy is VASP's, plus the two codes' difference at the nearest of those charges. Our DFT code holds the 4f electrons of Dy in the core too, with an f projector that was set by agreement with VASP.", "The level (+2/0) takes more than one electron at once, but there the charge +1 lies 0.08 eV higher, so near that a negative U isn't shown.", "At a charge of 0, it has 6 O at 1.90 to 1.94 Å, where Nb had 6 O at 2.00 Å. At a charge of −1, with one unpaired electron and 91% of the atoms' spin on one V, it has 6 O at 1.94 to 2.00 Å, where Nb had 6 O at 2.00 Å. At a charge of +2, it has 6 O at 1.75 to 2.09 Å, where Nb had 6 O at 2.00 Å, and lies 0.3 Å off the site, and 2 O atoms have moved 0.7 Å off their sites, and two O have formed a bond of 1.51 Å. At a charge of −2, with two unpaired electrons and 93% of the atoms' spin on one V, it has 6 O at 2.03 Å, where Nb had 6 O at 2.00 Å.", "At a charge of −1 the defect can capture a hole from the valence-band top, which frees 3.21 eV. The atoms then move, by 1.4 amu^½ Å in mass-weighted distance, and give 0.82 eV to phonons, so the emission peaks at 2.39 eV. Of that relaxation, 0.38 eV is the correction for the cell's size, mostly for the ions' polarisation beyond it. The motion and its forces are only those within the cell. By the forces that set off that motion, the phonons' mean energy is 77 meV, and so the Huang–Rhys factor is 11. That makes the band 0.59 eV wide at half its height in the cold, and 0.62 eV at 300 K. The two states' parabolas cross 1.7 eV up, which is the classical barrier to capture without light. Any error in HSE06's gap passes into these energies. Stiff modes rule the phonons' mean energy, so the Huang–Rhys factor is a lower bound. This isn't the light of a transition within V's own d or f shells, which wasn't calculated. The hole is taken from its band's edge, though by this method it first traps itself in this crystal, by 0.72 eV, which would lower the zero-phonon line by as much. In our tests in GaN, this method's emission peaks were 0.15 to 0.9 eV too low.", "O₂ is taken as no richer than at 1000 K and 1 bar, and all else is at 0 K. With the Fermi level near enough to the valence-band top, or less than 0.62 eV below the conduction-band bottom, its energy is below zero, so it would form until it had pushed the Fermi level back.", "By this method, but for the move of the valence-band top to HSE06's, the last hole at a charge of +2 is bound hardly more deeply, if at all, than one that traps itself in the perfect crystal, which gains 0.72 eV with its self-interaction avoided. So it may belong or pass to the host, and that charge may not be stable. An electron that might trap itself beside it wasn't sought. This V has no valence electron left to give once the defect's charge is 0, so at +2 the further holes are on the host's atoms. Only the nearest neighbours are listed, so longer bonds may be left out. In such a compound of Nb, HSE06's gap may be too wide as well as too narrow, and the levels' depths err with it. The edges' error also passes into the formation energies of charged states, and of those with a shallow or localised carrier.", "With two or more holes, this defect may have a lower structure than the search found, since the atoms around it can then bond or move in more ways than were tried. So the values that this is likeliest to change aren't given, and the others are for the structures that were found."]}, "run_times": {"this_property": ["Our DFT code, r²SCAN single point (20 atoms, 36 k-points): 15 s on 4 vCPUs (AMD EPYC).", "Our DFT code, HSE06 single point with band energies (20 atoms, 24 k-points, bands at 5 k-points): 1.9 min on 16 vCPUs (AMD EPYC).", "Our DFT code, r²SCAN single point with band energies (20 atoms, 64 k-points, bands at 4 k-points): 21 s on 4 vCPUs (AMD EPYC).", "Our DFT code, r²SCAN DFPT Γ-point phonons, permittivity and Born charges with their ground state (20 atoms, 36 k-points, 144-point k-mesh for the field's response in a reduced basis): 8.5 min on 16 vCPUs (AMD EPYC).", "pydefect, finite-size charge corrections, 46 runs: 2 to 4 s each on 4 vCPUs, summing to 1.8 min.", "Our DFT code, r²SCAN single point, 6 runs (80 atoms, 1 k-point): from 11 s (charged cell) to 99 s (spin-polarised, charged cell) on 16 vCPUs (Intel Xeon), summing to 4.0 min.", "Its runs, timed or not, include those on the perfect crystal, and any on an element, but not those behind its hull of competing phases."]}}